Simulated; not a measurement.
{"formula": "OsSe2", "space_group": "Pa-3", "property": "relaxed structure and ground state", "method": {"name": "optB88-vdW", "program": "VASP 6.6.1", "in_general": "The crystal is relaxed with density functional theory in VASP, a plane-wave PAW code, using optB88-vdW, a nonlocal van der Waals functional, with spin. DFT starts from a learned potential's guess (PET-MAD or PET-OMat) where that lies near the starting structure, and from the starting structure too where the guess goes far. A few collinear magnetic orders are tried wherever a moment survives, and the relaxation keeps the starting symmetry unless such an order lowers it. All this is at 0 K, for perfectly ordered crystals, without zero-point energy, spin–orbit coupling or a Hubbard U. VASP gives the energies, forces and stresses, and our own optimiser moves the atoms and the cell, with the stress corrected for the finite cutoff."}, "structure": {"cell": {"a": 6.036}, "sites": [["Os", "4a", 0, 0, 0], ["Se", "8c", 0.377, 0.377, 0.377]], "relaxed_in": "optB88-vdW", "starting_structure": "a measured one from the Crystallography Open Database", "before_relaxation": {"space_group": "Pa-3", "cell": {"a": 5.946}, "sites": [["Os", "4a", 0, 0, 0], ["Se", "8c", 0.382, 0.382, 0.382]]}}, "values": {"volume_Å3_per_atom": 18.33, "density_g_per_cm3": 10.51, "formation_energy_eV_per_atom": -0.183, "band_gap_eV": 0.0, "magnetic_order": "none"}, "measured": ["Measured at an unlisted temperature: a = 5.946 Å (Stassen and Heyding, Canadian Journal of Chemistry, 1968; COD 9012407). The relaxed volume is 4.6% larger. In the measured cell, the relaxed fractional coordinates put every atom within 0.06 Å of its measured place. One Se atom's nearest Se in the measured crystal lies at 2.43 Å, and in the relaxed one those two lie 2.57 Å apart. Either the calculation or the measurement may be at fault, since published coordinates are often much less sure than the cell."], "notes_on_the_results": {"notes": ["Relaxed OsSe₂: space group Pa-3, 12 atoms in the primitive cell, 18.33 Å³ per atom, 10.51 g/cm³", "Neighbours: Os has 6 Se at 2.51 Å [OsSe₆ octahedron, angles 85 to 95°]. Se has 3 Os at 2.51 Å and 1 Se at 2.57 Å.", "Formation energy: −0.183 eV per atom, from hcp Os (space group P6_3/mmc) and trigonal Se (space group P3_121).", "Magnetism: no moments. No lower state came from starting with parallel spins.", "Band gap (optB88-vdW): none, as the valence and conduction bands overlap, by at least 0.22 eV. The density of states at the Fermi level, averaged over about 0.1 eV, is 0.05 per eV per atom."]}, "run_times": {"this_calculation": ["VASP, optB88-vdW single point, 4 runs (12 atoms): from 30 s (3×3×3 k-mesh, spin-polarised, light settings) to 72 s (250 k-points) on 16 vCPUs, summing to 3.5 min.", "The learned potential PET-OMat, finite-difference Hessian to precondition DFT's relaxation (12 atoms): 15 s on 4 vCPUs (AMD EPYC).", "VASP, optB88-vdW relaxation (12 atoms, 5×5×5 k-mesh, 3 steps): 78 s on 16 vCPUs (Intel Xeon).", "VASP, optB88-vdW single point with band energies (12 atoms, 250 k-points, bands at 160 k-points): 2.2 min on 16 vCPUs (Intel Xeon).", "Together these used 1.9 vCPU-hours."]}}